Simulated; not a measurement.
{"property": "migration barrier of a dopant or an impurity", "host": "GeO2", "host_structure": "α-quartz", "guest": "Pt", "defect": "interstitial Pt", "charge": 2, "unpaired_electrons": 0, "choice_of_charge": "A rough first look in r²SCAN tried the charges +2, +1 and 0. This one was taken as the lowest of those over part of the gap. It needn't be the stable one at a given Fermi level.", "definition": "The highest point of the lowest path that was found on which the guest can travel without end in at least one direction, counted from the defect's lowest form (a form is a relaxed local minimum), at a fixed charge and spin. As for diffusion in equilibrium, the path needn't pass through that form, though a guest that starts there has to get out of it first. The guest may take a host atom's site while that atom stays beside it (within 3.3 Å for the lowest form, unless the path has a lower one, and about 4.7 Å on the way, or 0.3 Å more in the larger cell). It leaves out the energy to form the defect, and any trapping at others.", "method": "Plane-wave PAW DFT in our DFT code, on the host's r²SCAN lattice, with the supercell fixed and all atoms free. Forms were relaxed from many starts and joined by climbing-image elastic bands, in r²SCAN at 420 eV, in 72 sites with one mean-value k-point. The search then went on from its low forms and hops in 243 sites with the Γ point. In all it took 208 relaxations and 166 bands in r²SCAN. r²SCAN's barrier is from single points on the deciding structures, at 520 eV with one mean-value k-point. HSE06's adds to each of those the change from r²SCAN to HSE06 in the 72-site cell, where both relaxed the forms and the bands. HSE06 had no search of its own. The barrier has no spin polarisation. Single points at 420 eV, with the searches' k-points, then tested the lowest form and the highest saddle against r²SCAN's triplet and, if that lay under 2.5 eV above, against a start with opposite spins. Warnings about magnetism can come from those. A charged cell has a uniform background, and no correction, which would nearly cancel in a barrier. There is no zero-point, thermal, spin–orbit or added dispersion term.", "known_errors": "Against measured barriers of interstitials, r²SCAN missed 13 in covalent semiconductors, mostly silicon, by 0.11 eV on average (at worst 0.75 too low); 5 of H, Li and He in TiO₂, SnO₂ and In₂O₃ by 0.42 eV on average (at worst 1.15 too low); and 10 loosely measured ones, most in nitrides, by 0.43 eV on average (at worst 1.15 too low). HSE06 did about as well. None was of a halogen or in HfO₂, ZrO₂ or Al₂O₃, and a measured barrier can include trapping or be along a harder direction. The search can miss a lower form or path. A second one, with other random starts and twice the effort, moved 3 of 97 barriers by over 0.1 eV. VASP, on the same structures, came within 0.02 eV of 18 r²SCAN barriers of closed-shell defects in hosts with a gap, on average, and 0.11 at worst.", "migration_barrier_eV": {"r2SCAN": 1.05, "HSE06": 1.11}, "r2SCAN_barrier_is_for_travel": "along [0 0 1]", "directions": {"about": "These are r²SCAN's as relaxed, and those by extent count from form A. Directions and planes are in the conventional cell, and stand for their equivalents, which together may span more dimensions than one path does. All but the lowest had a lighter search, and so are upper bounds.", "r2SCAN_barriers_by_extent_of_travel_eV": {"along [0 0 1]": 1.05, "in all three dimensions": 1.8}}, "path": {"about": "Structures and energies here are r²SCAN's as relaxed, before the final single points, and energies count from form A. A letter stands for all of a form's copies by symmetry, and a hop may be taken either way. Up to five of the lowest forms are listed, with those on the path. Other atoms than those named may lie well off their sites.", "forms": {"A": {"r2SCAN_energy_eV": 0.0, "is": "Pt between the sites. Nearest to the guest are 4 O at 2.03 to 2.12 Å."}, "B": {"r2SCAN_energy_eV": 0.28, "is": "Pt between the sites. Nearest to the guest are 4 O at 1.99 to 2.06 Å."}, "C": {"r2SCAN_energy_eV": 0.45, "is": "Pt between the sites. Nearest to the guest are 4 O at 2.01 to 2.14 Å."}, "D": {"r2SCAN_energy_eV": 0.49, "is": "Pt between the sites. Nearest to the guest are 4 O at 1.98 to 2.12 Å."}, "E": {"r2SCAN_energy_eV": 0.67, "is": "Pt between the sites. Nearest to the guest are 4 O at 2.02 to 2.08 Å and 1 Ge at 2.41 Å."}}, "hops": [{"hop": 1, "between": ["A", "C"], "largest_moves": "Pt by 1.4 Å", "r2SCAN_energies_along_it_eV": [0.0, 0.1, 0.63, 1.05, 0.66, 0.45], "is_the_highest": true, "its_moments_or_occupations_change_on_the_way": true}, {"hop": 2, "between": ["C", "A"], "largest_moves": "Pt by 1.4 Å", "r2SCAN_energies_along_it_eV": [0.45, 0.98, 0.47, 0.16, 0.0]}], "a_sequence_of_hops_that_repeats": [1, 2], "at_the_highest_saddle": "Nearest to the guest are 3 O at 1.96 to 2.00 Å."}, "r2SCAN_as_relaxed_by_sites_in_the_supercell_eV": {"72": 1.09, "243": 1.05, "72, for the larger cell's form and saddle": 1.09}, "structures": {"about": "The cells are the host's r²SCAN ones. The atoms are those within 4.5 Å of the guest, in Å from it, as r²SCAN relaxed them. The saddle needn't lie beside the lowest form.", "space_group": "P3_121 (152)", "conventional_cell_ang": [[4.986, 0.0, 0.0], [-2.493, 4.318, 0.0], [0.0, 0.0, 5.677]], "supercell_ang": [[-7.48, 12.955, 0.0], [-7.48, -12.955, 0.0], [0.0, 8.637, 17.032]], "lowest_form": ["Pt 0.00 0.00 0.00", "O 1.77 0.82 0.54", "O -1.60 -1.13 -0.54", "O -1.05 -0.21 1.83", "O 0.71 0.81 -1.83", "Ge -2.58 -0.65 0.92", "Ge 1.85 1.91 -0.92", "O 1.67 -1.87 1.52", "O 0.78 -2.39 -1.52", "O -0.90 2.48 1.49", "O -1.70 2.03 -1.49", "Ge 2.80 -0.64 1.03", "Ge -0.84 -2.75 -1.03", "Ge -0.82 1.26 -2.79", "Ge -0.68 1.34 2.79", "O -3.48 0.72 0.43", "O 1.12 3.38 -0.42", "O -1.39 -0.30 -3.30", "O 0.95 1.05 3.30", "O 3.60 -1.00 -0.46", "O -0.94 -3.63 0.46", "Ge -3.36 1.80 -0.98", "Ge 0.12 3.81 0.98", "O 3.40 2.08 -1.60", "O -3.50 -1.90 1.60", "O 3.78 -0.21 2.37", "O -1.71 -3.38 -2.37"], "highest_saddle": ["Pt 0.00 0.00 0.00", "O -0.39 -1.88 -0.39", "O -0.15 1.77 -0.90", "O 0.75 1.25 1.38", "O -2.63 -0.63 0.74", "Ge 0.93 2.70 0.27", "Ge 1.83 -0.03 2.23", "O 0.68 -1.28 2.62", "O 2.86 -0.40 0.88", "Ge -2.08 -2.21 0.28", "Ge 0.77 -2.51 -1.70", "Ge -1.87 1.97 -1.61", "O -2.32 0.37 -2.11", "O 0.60 -1.32 -2.95", "O 2.58 0.42 -2.06", "O 2.32 -2.63 -0.98", "O -2.64 2.58 -0.19", "O 2.50 2.80 -0.37", "Ge 1.66 -0.02 -3.50", "Ge 3.31 -2.01 0.32", "O -1.96 -3.15 1.71", "Ge -3.46 -0.07 2.20", "O -2.30 0.35 3.43", "O -2.77 -2.87 -1.15", "Ge 3.33 1.94 -1.69", "O 0.23 4.11 0.91", "O 0.61 1.28 -3.98", "O -1.83 2.96 2.62"]}, "warnings_in_any_run_including_those_set_aside": {"cutoff_below_recommended": "The cutoff of 420 eV is below the recommended 500 eV.", "changed_orbitals": "An atom's p, d or f electrons moved to other orbitals or atoms between two SCF runs.", "neb_electronic_states": "The barrier may be based on energies from two different electronic states.", "neb_end_point": "The first end point is at least 0.354 eV higher than another geometry on the same side of the energy maximum, so the barrier from this end point is underestimated.", "lost_moment": "An atom or the cell lost its initial magnetic moment."}, "run_times": ["a first look at one charge, with several r²SCAN relaxations side by side, in our DFT code (73 atoms): 256 s on 16 vCPUs (AMD EPYC).", "a stretch of the search, which is many r²SCAN relaxations and elastic bands, in our DFT code, 5 runs (73 to 244 atoms): 3,191 to 6,459 s each on 16 vCPUs (AMD EPYC).", "r²SCAN single point, in our DFT code, 2 runs (73 atoms): 14 to 19 s each on 16 vCPUs (AMD EPYC).", "r²SCAN single point, at the higher cutoff and on the finer mesh, in our DFT code, 6 runs (244 atoms): 100 to 120 s each on 16 vCPUs (AMD EPYC).", "relaxations in r²SCAN and then in HSE06, in our DFT code (73 atoms): 65 s on 16 vCPUs (AMD EPYC).", "elastic bands in r²SCAN and then in HSE06, with their ends' relaxations, in our DFT code, 5 runs (73 atoms): 257 to 387 s each on 16 vCPUs (AMD EPYC).", "HSE06 single point, in our DFT code (73 atoms): 60 s on 16 vCPUs (AMD EPYC).", "r²SCAN single points that test a closed shell against spin-polarised states, in our DFT code (244 atoms): 399 s on 16 vCPUs (AMD EPYC).", "r²SCAN and HSE06 single points that test a closed shell against spin-polarised states, in our DFT code, 2 runs (73 atoms): 319 to 336 s each on 16 vCPUs (AMD EPYC)."]}